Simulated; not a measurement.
{"formula": "Cd", "space_group": "P6_3/mmc", "property": "optical response and colour of a metal", "method": {"name": "r²SCAN", "program": "dft", "known_error": "In our tests on 21 metals, its reflectance near 633 nm missed the measured one by 4 percentage points in the median, but by 19 to 28 in copper, TiN and AuAl₂, and in an earlier test by 38 in VN."}, "notes": ["The spectrum is that of independent particles, without local fields or spin–orbit coupling. The free electrons' damping isn't calculated, but taken as 0.1 eV. The transitions between bands are smeared by 0.1 eV, and their lifetimes, which would smooth peaks and dips, are left out.", "A reflectance is a flat surface's at normal incidence, and the colour is that of its mirror reflection in daylight. They and ε are means over polarisations. The film is free-standing and has that mean ε, and the sunlight is AM1.5G. The sphere is far smaller than the wavelength, and a value for a range is a mean over photon energy.", "The lowest plasmon is taken as the first energy at which ε₁ rises through zero with an ε₂ under 2, or under 5 if that zero is sharp. The strongest peak of energy loss can lie far higher. Over 8 eV ε₁ often grazes zero, so the plasmon can be many eV wide, and another zero could have counted. Its energy hasn't been tested against measurement."], "values": {"unscreened_plasma_energy_of_free_electrons_eV": 7.97, "least_unscreened_plasma_energy_over_polarisations_eV": 7.92, "polarisation_of_plasmon_and_onset": "none, as they are those of the mean ε", "lowest_plasmon_eV": 8.34, "interband_onset_eV": null, "reflectance_percent": {"450 nm": 86, "550 nm": 84, "633 nm": 77, "650 nm": 74}, "permittivity_at_633_nm": {"ε1": -27, "ε2": 32}, "interband_ε2": {"0.5 eV": 0.58, "0.75 eV": 0.22, "1 eV": 12, "1.25 eV": 59, "1.5 eV": 60, "2 eV": 32, "3 eV": 5.7, "5 eV": 0.85}, "plasmonic_quality_−ε1/ε2_at_633_nm": 0.85, "colour_CIELAB": {"L*": 93, "a*": -3, "b*": -2, "C*": 3}, "sunlight_absorbed_by_an_opaque_piece_percent": 21, "daylight_through_a_10_nm_film_percent": 11, "width_of_hyperbolic_range_eV": 0.0, "absorption_of_a_small_sphere_in_water_um2_per_um3": {"400 to 700 nm": 5.2, "700 to 1350 nm": 3.2}, "mean_interband_ε2_from_800_to_2500_nm": 27}, "structure": {"cell": {"a": 2.956, "c": 5.846}, "sites": [["Cd", "2c", "1/3", "2/3", 0.25]], "relaxed_in": "r²SCAN", "starting_structure": "a measured one from the Crystallography Open Database"}, "ground_state": {"method": "r²SCAN", "program": "dft", "energy_above_hull_meV_per_atom": 0, "magnetic_order": "none"}, "notes_on_the_results": {"notes": ["The free electrons' plasma energy is 7.97 eV (7.9 across c and 8.1 along c). The mean ε₁ first rises through zero at 1.01 eV, but with an ε₂ of 20 that is too damped to count as a plasmon. The lowest zero that is sharp, or has little loss, is the plasmon at 8.34 eV.", "Up to 8 eV, the mean ε₂ of the transitions between bands has a local peak of 65 at 1.4 eV. It is already over 1 at 0.3 eV, the lowest energy that is looked at, so no onset is given. But it falls under 1 higher up. Counting only energies below 5 eV, it stays there longest from 0.42 eV, and that stretch ends at 0.87 eV. A clear window, in which it stays under 1 just above the plasmon, is looked for only where the plasmon lies under 5 eV.", "At 633 nm, by axis, ε is −48 + 31i across c and 14 + 34i along c. Depending on the polarisation, it reflects 86% across c and 58% along c, a contrast of 28 points.", "Between 0.5 and 5 eV, a small sphere of it in water absorbs with its most prominent peak at 0.94 eV, where its cross-section for each volume is 5.2 μm² per μm³ and ε is −4.2 + 13i for the polarisation that absorbs most. By 5 eV that cross-section has risen further, to 251. The sphere's plasmon needs ε₁ near −3.5 and a small ε₂.", "From 0.96 eV to 1.33 eV, ε₁ is negative for one polarisation and positive for another, and that is the widest of several such stretches. But to count as hyperbolic it has to be larger in size than ε₂ in both, and no such range is 0.05 eV wide. Within that stretch it comes nearest at 1.04 eV, where ε is 22 + 31i across c and −28 + 13i along c."]}, "run_times": {"this_property": ["r²SCAN single point with independent-particle optics (2 atoms, 1,800 k-points, 14 empty bands): 4.1 min on 4 vCPUs (AMD EPYC)."]}}